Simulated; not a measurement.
{"formula": "CaCrO2I", "space_group": "C2/m", "property": "relaxed structure and formation energy", "method": {"name": "r²SCAN+U (U = 1 eV on Cr)", "program": "dft", "known_error": "On oxides and halides with a U in our tests, it missed measured formation enthalpies by 0.03 eV per atom and volumes by 1% on average. Its competing phases and elements may have used any of our builds. Put on one zero, their energies agreed within 0.13 meV per atom in nine of ten, but about one magnetic run in fifty ended in another state."}, "notes": ["The values with spin–orbit coupling rest on a further run, with no atom moved and the spins started along c. All the others leave it out.", "The hull is built from a list of measured and predicted phases of these elements, in the same method. Most of those were relaxed by a learned potential and then loosely by DFT, which in a few left the potential's cell as it was.", "The energies of the metals with a U, and of O₂, F₂ and Cl₂, each have a shift that is fitted to measured formation enthalpies.", "A label such as O1 counts that element's sites, in the structure's order.", "Our list of phases has no other structure of this formula, so none was compared.", "In our tests on oxides, the gap in r²SCAN with a U missed measured ones by 0.5 eV on average, and was about as often too wide as too narrow.", "r²SCAN+U can choose the wrong magnetic order, or give one to a crystal that really has none."], "caution": "Some of these results are doubtful; see the notes after them.", "structure": {"cell": {"a": 9.776, "b": 4.009, "c": 10.952, "beta": 104.19}, "sites": [["Ca", "4i", 0.0654, 0, 0.2104], ["Cr", "4i", 0.3496, 0, 0.9786], ["O", "4i", 0.1751, 0, 0.037], ["O", "4i", 0.4953, 0, 0.8811], ["I", "4i", 0.1863, 0, 0.6606]], "relaxed_in": "r²SCAN+U (U = 1 eV on Cr)", "before_relaxation": {"source": "a guess, made by putting other elements into a structure that a learned potential had relaxed, and scaling its cell", "space_group": "C2/m", "cell": {"a": 10.27, "b": 3.872, "c": 9.139, "beta": 103.1}, "sites": [["Ca", "4i", 0.1049, 0, 0.2798], ["Cr", "4i", 0.3618, 0, 1], ["O", "4i", 0.1856, 0, 0.0548], ["O", "4i", 0.4767, 0, 0.8462], ["I", "4i", 0.1629, 0, 0.6241]]}}, "values": {"formation_energy_eV_per_atom": -2.332, "energy_above_hull_meV_per_atom": 124, "band_gap_eV": 2.49, "gap_is_direct": false, "least_direct_gap_eV": 2.59, "density_g_per_cm3": 4.01, "volume_Å3_per_atom": 20.81, "magnetic_order": "antiferromagnetic", "kind_of_order_is_decided_in_this_method": true, "net_moment_μB_per_formula_unit": 0.0, "formation_energy_with_spin_orbit_eV_per_atom": -2.326, "band_gap_with_spin_orbit_eV": 2.49, "dimensions_of_bonding": 2, "is_polar": false, "nearest_neighbours_Å": {"Cr–O": 1.88, "Ca–O": 2.25, "Ca–I": 3.12}, "neighbours": {"Ca": "3 O (2 at 2.25 and 1 at 2.40 Å), 3 I (1 at 3.12 and 2 at 3.20 Å) and 2 Cr at 3.14 Å [1 more O at 3.12 Å]", "Cr": "5 O at 1.88 to 2.02 Å, 3 Cr (1 at 2.86 and 2 at 2.91 Å), 2 Ca at 3.14 Å and 1 I at 3.46 Å [CrO₅I octahedron, uneven bonds, angles 71 to 109°]", "O1": "3 Cr (1 at 1.96 and 2 at 2.02 Å) and 1 Ca at 2.40 Å", "O2": "2 Cr at 1.88 and 1.98 Å (96° apart) and 2 Ca at 2.25 Å", "I": "3 Ca (1 at 3.12 and 2 at 3.20 Å) and 1 Cr at 3.46 Å"}, "lowest_mixture_of_other_formulas": [{"formula": "CaCr2O4", "space_group": "Pnma", "share_of_atoms": 0.7, "formation_energy_eV_per_atom": -2.708, "structure_is_from": "the Materials Project"}, {"formula": "CaI2", "space_group": "P-3m1", "share_of_atoms": 0.3, "formation_energy_eV_per_atom": -1.866, "structure_is_from": "the Materials Project"}], "energy_above_that_mixture_meV_per_atom": 124}, "notes_on_the_results": {"notes": ["DFT reaches this structure both by itself and after a learned potential has taken the relaxation's first steps. No distortion of lower symmetry was looked for, except any that an order of spins or orbitals brings, so the crystal may be unstable against one.", "The crystal's relaxation moved far from the starting structure.", "Through its 3 O and 3 I, Ca shares faces with 2 Cr, edges with 2 Ca, and corners with 4 Ca (Ca–I–Ca 113°) and 4 Cr. Through its 5 O and 1 I, Cr shares faces with 2 Ca, edges with 3 Cr, and corners with 4 Ca and 2 Cr (Cr–O–Cr 165°).", "The strongest bonds, judged by their lengths, form layers, and the shortest contact between those is I–I at 4.40 Å.", "The formation energy is relative to fcc Ca, Cr's fitted energy, O₂'s fitted energy and solid I₂.", "Occupations of the d shells' natural orbitals, out of 1 for each spin, with U = 1 eV on Cr: Cr, majority 0.98 × 3, 0.32, 0.30 and minority 0.24, 0.22, 0.11 × 2, 0.10.", "The band gap is indirect, from a point near k = (0, 0.5, 0.49) to Γ. The least direct gap lies at the zone-boundary point k = (1, 0, 0). Here k is in the reciprocal axes of the conventional cell."]}, "run_times": {"relaxation_and_ground_state": ["The learned potential PET-OMat, first guess at the structure, which DFT may not use (10 atoms): 14 s on 4 vCPUs (AMD EPYC).", "r²SCAN+U single point, 12 runs: from 12 s (10 atoms, 48 k-points, light settings) to 29 s (20 atoms, 24 k-points, spin-polarised, light settings) on 4 vCPUs (Intel Xeon), summing to 4.2 min.", "r²SCAN+U single point, 8 runs (spin-polarised, light settings): from 10 s (10 atoms, 192 k-points) to 19 s (20 atoms, 90 k-points) on 16 vCPUs (Intel Xeon), summing to 2.0 min.", "r²SCAN+U relaxation, 5 runs (10 atoms, spin-polarised): from 6 s (36 k-points, 2 steps) to 32 s (200 k-points, 2 steps) on 16 vCPUs (Intel Xeon), summing to 95 s.", "r²SCAN+U relaxation (10 atoms, 36 k-points, spin-polarised, 8 steps): 37 s on 4 vCPUs (Intel Xeon).", "r²SCAN+U single point with band energies, 2 runs (10 atoms, 200 k-points, spin-polarised): 13 s (bands at 25 k-points) and 60 s (bands at 103 k-points) on 16 vCPUs (Intel Xeon).", "r²SCAN+U single point with band energies (10 atoms, 36 k-points, bands at 12 k-points, spin-polarised): 27 s on 4 vCPUs (Intel Xeon).", "r²SCAN+U+SOC single point with band energies (10 atoms, 36 k-points, bands at 12 k-points): 23 s on 16 vCPUs (Intel Xeon).", "Together these used 1.7 vCPU-hours."]}}